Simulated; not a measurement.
{"material": "amorphous Al₅₂Hf₃₂Si₁₆ oxynitride with 10% N", "nominal_atomic_percent": {"Al": 19.57, "Hf": 12.04, "N": 6.24, "O": 56.13, "Si": 6.02}, "how_its_cells_were_made": "The learned potential PET-MAD-S 1.6 cooled 6 melts of about 100 atoms (starting temperature 4000 to 4400 K) at 87 to 98 K/ps, with its pressure corrected to DFT's, to 45% of their starting temperature, and then to 300 K in a few ps. VASP, in r²SCAN+rVV10 without spin, then relaxed each glass's atoms and volume at 0 K. Springs kept the hot anions from pairing. So fast a quench leaves more disorder than a real glass has, and the composition may really crystallise or unmix.", "cells": 6, "density": {"method": "The volume that VASP's r²SCAN+rVV10 gave after the learned potential's quench.", "known_error": "It was 4% from the measured density (root mean square) in 45 oxide glasses and dense films.", "g_per_cm3": 5.47}, "thermal_conductivity": {"method": "Calculated by the harmonic theory of Allen and Feldman, in r²SCAN+rVV10 without spin, by our plane-wave PAW DFT code. That relaxed each cell's atoms again at its volume, to 0.003 eV/Å, and found its force constants by perturbation theory, at 500 eV and Γ. They were interpolated to 4×4×4 wavevectors, with the long-ranged forces of the Born charges. A mode's diffusivity sums its couplings to the others by the heat flux, and we gave that sum's delta function a Gaussian's standard deviation of 1.3 to 1.5 meV, which is four spacings of the lower half of the modes. The modes have Bose–Einstein statistics, and the structure is frozen at every temperature. Anharmonicity, the long free paths of sound waves, any electrons' heat and a film's interfaces are left out.", "known_error": "It usually reads low, and it failed its check on films. For about 55 bulk oxide glasses at room temperature, it gave a median 0.8 of the measured value, and 0.65 to 1.1 for eight in ten. About a quarter of those were measured as diffusivities, which we multiplied by our own heat capacities. For 19 oxide and nitride films the median was 0.8 too, but that range was 0.5 to 1.6, and it predicted the changes between one laboratory's films no better than assuming none. In–Zn and In–Ga–Zn oxides read 0.45 to 0.75, and no oxide of Hf or Zr could be checked. Other temperatures are nearly unchecked, and the cold values can be much lower still, as Si₃N₄'s was at 100 K.", "numerical_tests": "In tests on three to fourteen oxide cells each, other k-points, a higher cutoff or HSE06 moved the value at 300 K by under 2%. Twice the atoms moved Al₂O₃'s by 2%, and SiO₂'s by −1 ± 8%. VASP's force constants, with our own sum, agreed within 3% in two cells.", "at_300_k_w_per_m_k": 0.895, "its_standard_error_over_the_cells": 0.02, "by_cell_at_300_k_w_per_m_k": {"1": 0.835, "2": 0.86, "3": 0.919, "4": 0.987, "5": 0.878, "6": 0.893}, "thermal_diffusivity_at_300_k_mm2_per_s": 0.375, "by_temperature_w_per_m_k": {"100 K": 0.371, "150 K": 0.557, "200 K": 0.703, "250 K": 0.813, "300 K": 0.895, "400 K": 1.0, "500 K": 1.06, "600 K": 1.1}}, "minimum_thermal_conductivity": {"method": "Cahill and Pohl's formula, for comparison, with the speeds of sound from Voigt's averages of VASP's r²SCAN+rVV10 elastic constants. For those a learned potential proposed how the ions follow a strain.", "known_error": "For about 75 oxides and nitrides, the value at 300 K was a median 1.0 times the measured one, and 0.7 to 1.6 for eight in ten. Such cells' Young's moduli average about a fifth under the measured ones, so the speeds are probably a tenth low.", "longitudinal_and_transverse_speeds_km_per_s": [5.78, 3.12], "at_300_k_w_per_m_k": 1.1, "at_high_temperature_w_per_m_k": 1.3}, "thermodynamics": {"method": "Our harmonic sums over the same r²SCAN+rVV10 modes of our DFT code, at constant volume.", "known_error": "They weren't checked against measurements. They leave out anharmonicity, expansion, the glass transition and the configurational entropy.", "heat_capacity_j_per_g_k": {"100 K": 0.151, "150 K": 0.243, "200 K": 0.323, "250 K": 0.387, "300 K": 0.437, "400 K": 0.506, "500 K": 0.549, "600 K": 0.576}, "vibrational_entropy_at_300_k_j_per_k_and_mole_of_atoms": 15.6, "zero_point_energy_mev_per_atom": 85.5}, "vibrations": {"method": "Our sums over the same harmonic r²SCAN+rVV10 modes and Allen–Feldman diffusivities of our DFT code, with the cells pooled. A participation ratio is 1 where all atoms share a mode's energy equally.", "known_error": "They weren't checked against measurements. In four cells of various glasses, VASP's wavenumbers agreed within about 5 cm⁻¹ (root mean square). So small a cell describes the lowest band poorly, and overstates a localised mode's participation ratio.", "columns": ["per cent of the modes", "their mean diffusivity in mm²/s", "per cent of the conductivity at 300 K", "their mean participation ratio at Γ", "per cent of the infrared intensity at Γ, by the Born charges of every cell"], "by_wavenumber_per_cm": {"0 to 100": [5.7, 0.647, 14.5, 0.16, 0.6], "100 to 200": [13.4, 0.397, 20.1, 0.29, 3.3], "200 to 300": [13.8, 0.394, 19.1, 0.42, 6.3], "300 to 400": [13.9, 0.389, 17.2, 0.42, 12.1], "400 to 500": [12.4, 0.34, 11.6, 0.4, 12.0], "500 to 600": [11.4, 0.299, 7.9, 0.36, 16.8], "600 to 700": [9.2, 0.274, 4.8, 0.3, 14.9], "700 to 800": [7.6, 0.234, 2.7, 0.23, 12.0], "800 to 900": [5.6, 0.22, 1.5, 0.15, 9.1], "900 to 1000": [4.1, 0.149, 0.5, 0.1, 6.2], "1000 to 1100": [2.0, 0.114, 0.2, 0.05, 4.3], "1100 to 1200": [0.9, 0.083, 0.0, 0.03, 2.3], "1200 to 1300": [0.1, 0.01, 0.0, 0.02, 0.1]}}, "dielectric_response": {"method": "Perturbation theory in r²SCAN+rVV10 by our DFT code, on a shifted 2×2×2 mesh, with the ions' part from the harmonic modes at Γ. One soft mode can dominate that part in a cell, so these are medians over every cell.", "known_error": "These weren't themselves checked against measurements. In 356 oxide cells both constants were a median 2% above those of a method in VASP, whose static constant erred by about 25% against measured oxides. That one was 1.6 to 1.8 times too high for five of nine films with much La or Zr, and only 0.4 to 0.6 of the four highest measured constants, those of Nb₂O₅, SrTa₂O₆, LaLuO₃ and a bismuth borate.", "electronic_dielectric_constant": 3.5, "static_dielectric_constant": 12.0, "mean_born_charges_e": {"Al": 2.89, "Hf": 4.62, "N": -2.41, "O": -2.08, "Si": 3.37}}, "run_times": ["r²SCAN+rVV10 relaxation, perturbation theory with a field and Allen–Feldman sums in our DFT code, 6 runs (96 to 101 atoms): 471 to 625 s each on 16 vCPUs (AMD EPYC)."]}